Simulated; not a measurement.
{"material": "amorphous HoYO₃ on 4H-SiC", "family": "amorphous insulators on GaN and silicon carbide", "design": {"channel": "4H-SiC", "host": "Ho", "guest": "Y", "share": 0.5, "nitrogen": 0}, "what": "one periodic stack of partly crystallised HoYO₃ and 4H-SiC(0001), with two interfaces", "formula": "Ho18Y18C120H24O66Si120", "method": "Quenched from the melt with the learned potential PET-MAD, and partly relaxed in r²SCAN (our DFT code) with the channel's inner planes held. The barriers use this stack's line-up, HSE06 edges for the channel, and dielectric-dependent PBE0 edges for the vibrating glass. The channel is two mirrored halves, whose backs are capped with hydrogen and face each other across a gap.", "check_against_measurements": {"summary": "Barriers for holes were compared with 18 photoemission values from three groups, mostly of simple oxides on GaN. A change of insulator within one group's values was 0.63 eV off, against 1.03 eV for predicting no change, but among the metal oxides alone it was hardly better than predicting no change. Barriers for electrons failed the same check (1.6 eV off, no better than no change), and oxynitrides, the interface's own dipole and the other properties are unchecked.", "properties": {"barrier for holes": {"bar": "missed, with an error in a change of 0.63 eV, where 0.5 was allowed and predicting no change gives 1.03", "least_change_taken_as_resolved": "0.65 eV"}}, "failed": {"barrier for electrons": "an error in a change of 1.63 eV, against a bar of 0.50 and 1.60 for predicting no change"}}, "known_limit": "Against 12 measured cases on GaN and SiC, ten of this method's conduction edges were within about 0.8 eV, as often high as low. MgO's was about 3 eV too low, and that of an oxide of Al and Ti 1.5 eV too high. So a change in the barrier for electrons between insulators was no better than predicting none. Where our DFT code holds a lanthanide's 4f shell in the core, it uses pslibrary's PAW files with an added f projector. That projector was set by agreement with VASP, so a repeat in VASP isn't wholly independent.", "caveats": ["The learned potential treated Ho as Y. DFT has Ho with its 4f shell in the core, so the edges leave out any 4f levels.", "By our own rule, a cell is partly crystallised if its cations' strongest Bragg peak is over half a perfect crystal's. Glassy ones have 0.15 to 0.4 of it, and some lie between.", "The hybrid's gaps of these glasses can miss those of real films by about 2 eV either way. Silica's is 9.9 eV against a measured 8.9 (Afanas'ev and Stesmans, 2000), and MgO's barriers on GaN are 2.3 eV for holes and 0.1 for electrons, against a measured 1.2 and 2.8 (Supardan and colleagues, 2019)."], "caution": "Some of these results are doubtful; see the notes after them.", "quench_ps": 13.8, "partly_crystallised": true, "strongest_bragg_peak_of_the_cations": 0.505, "barriers_ev": {"electrons": -0.423, "holes": 2.947}, "r2scan_gap_at_one_k_point_ev": 1.855, "largest_force_left_ev_angstrom": 0.111, "structure_from_learned_potential": {"lattice_angstrom": [[9.228, 5.328, 0.0], [-9.228, 5.328, 0.0], [0.0, 0.0, 45.098]], "sites_fractional": [["Si", 0.0016, 0.5072, 0.607], ["Si", 0.1668, 0.8328, 0.6064], ["Si", 0.0074, 0.0026, 0.6077], ["Si", 0.1644, 0.3379, 0.6081], ["Si", 0.3371, 0.6683, 0.6084], ["Si", 0.3389, 0.1702, 0.6085], ["Si", 0.4968, 0.4969, 0.609], ["Si", 0.6684, 0.8366, 0.6075], ["Si", 0.5028, 0.0053, 0.6079], ["Si", 0.6746, 0.3421, 0.607], ["Si", 0.8318, 0.6703, 0.6078], ["Si", 0.8345, 0.1671, 0.6082], ["C", 0.1713, 0.6685, 0.5933], ["C", 0.335, 0.0023, 0.5941], ["C", 0.1715, 0.1722, 0.5946], ["C", 0.3334, 0.501, 0.5942], ["C", 0.5018, 0.8375, 0.5942], ["C", 0.5033, 0.3356, 0.5939], ["C", 0.6628, 0.6665, 0.5943], ["C", 0.8375, 0.002, 0.5941], ["C", 0.6694, 0.1698, 0.5941], ["C", 0.8367, 0.5069, 0.5928], ["C", 0.0011, 0.8348, 0.5932], ["C", 0.9983, 0.336, 0.594], ["Si", 0.1676, 0.6667, 0.5517], ["Si", 0.3337, 0.0006, 0.552], ["Si", 0.1677, 0.1678, 0.5523], ["Si", 0.3333, 0.5001, 0.5522], ["Si", 0.5, 0.834, 0.5521], ["Si", 0.5004, 0.3339, 0.5521], ["Si", 0.6656, 0.6662, 0.5523], ["Si", 0.8341, 0.0003, 0.5521], ["Si", 0.6671, 0.167, 0.552], ["Si", 0.8339, 0.5013, 0.5516], ["Si", 0.9999, 0.8334, 0.5517], ["Si", 0.9995, 0.3336, 0.552], ["C", 0.1667, 0.5, 0.538], ["C", 0.3333, 0.8333, 0.538], ["C", 0.1667, 1.0, 0.538], ["C", 0.3333, 0.3333, 0.538], ["C", 0.5, 0.6667, 0.538], ["C", 0.5, 0.1667, 0.538], ["C", 0.6667, 0.5, 0.538], ["C", 0.8333, 0.8333, 0.538], ["C", 0.6667, 1.0, 0.538], ["C", 0.8333, 0.3333, 0.538], ["C", 0.0, 0.6667, 0.538], ["C", 0.0, 0.1667, 0.538], ["Si", 0.1667, 0.5, 0.496], ["Si", 0.3333, 0.8333, 0.496], ["Si", 0.1667, 1.0, 0.496], ["Si", 0.3333, 0.3333, 0.496], ["Si", 0.5, 0.6667, 0.496], ["Si", 0.5, 0.1667, 0.496], ["Si", 0.6667, 0.5, 0.496], ["Si", 0.8333, 0.8333, 0.496], ["Si", 0.6667, 1.0, 0.496], ["Si", 0.8333, 0.3333, 0.496], ["Si", 0.0, 0.6667, 0.496], ["Si", 0.0, 0.1667, 0.496], ["C", 0.1667, 0.6667, 0.482], ["C", 0.3333, 0.0, 0.482], ["C", 0.1667, 0.1667, 0.482], ["C", 0.3333, 0.5, 0.482], ["C", 0.5, 0.8333, 0.482], ["C", 0.5, 0.3333, 0.482], ["C", 0.6667, 0.6667, 0.482], ["C", 0.8333, 0.0, 0.482], ["C", 0.6667, 0.1667, 0.482], ["C", 0.8333, 0.5, 0.482], ["C", 0.0, 0.8333, 0.482], ["C", 0.0, 0.3333, 0.482], ["Si", 0.1667, 0.6667, 0.4402], ["Si", 0.3333, 0.0, 0.4402], ["Si", 0.1667, 0.1667, 0.4402], ["Si", 0.3333, 0.5, 0.4402], ["Si", 0.5, 0.8333, 0.4402], ["Si", 0.5, 0.3333, 0.4402], ["Si", 0.6667, 0.6667, 0.4402], ["Si", 0.8333, 0.0, 0.4402], ["Si", 0.6667, 0.1667, 0.4402], ["Si", 0.8333, 0.5, 0.4402], ["Si", 0.0, 0.8333, 0.4402], ["Si", 0.0, 0.3333, 0.4402], ["C", 1.0, 0.5, 0.4263], ["C", 0.1667, 0.8333, 0.4263], ["C", 0.0, 0.0, 0.4263], ["C", 0.1667, 0.3333, 0.4263], ["C", 0.3333, 0.6667, 0.4263], ["C", 0.3333, 0.1667, 0.4263], ["C", 0.5, 0.5, 0.4263], ["C", 0.6667, 0.8333, 0.4263], ["C", 0.5, 1.0, 0.4263], ["C", 0.6667, 0.3333, 0.4263], ["C", 0.8333, 0.6667, 0.4263], ["C", 0.8333, 0.1667, 0.4263], ["Si", 1.0, 0.5, 0.3843], ["Si", 0.1667, 0.8333, 0.3843], ["Si", 0.0, 0.0, 0.3843], ["Si", 0.1667, 0.3333, 0.3843], ["Si", 0.3333, 0.6667, 0.3843], ["Si", 0.3333, 0.1667, 0.3843], ["Si", 0.5, 0.5, 0.3843], ["Si", 0.6667, 0.8333, 0.3843], ["Si", 0.5, 1.0, 0.3843], ["Si", 0.6667, 0.3333, 0.3843], ["Si", 0.8333, 0.6667, 0.3843], ["Si", 0.8333, 0.1667, 0.3843], ["C", 0.1667, 0.6667, 0.3704], ["C", 0.3333, 0.0, 0.3704], ["C", 0.1667, 0.1667, 0.3704], ["C", 0.3333, 0.5, 0.3704], ["C", 0.5, 0.8333, 0.3704], ["C", 0.5, 0.3333, 0.3704], ["C", 0.6667, 0.6667, 0.3704], ["C", 0.8333, 0.0, 0.3704], ["C", 0.6667, 0.1667, 0.3704], ["C", 0.8333, 0.5, 0.3704], ["C", 0.0, 0.8333, 0.3704], ["C", 0.0, 0.3333, 0.3704], ["H", 0.1667, 0.6667, 0.3466], ["H", 0.3333, 0.0, 0.3466], ["H", 0.1667, 0.1667, 0.3466], ["H", 0.3333, 0.5, 0.3466], ["H", 0.5, 0.8333, 0.3466], ["H", 0.5, 0.3333, 0.3466], ["H", 0.6667, 0.6667, 0.3466], ["H", 0.8333, 0.0, 0.3466], ["H", 0.6667, 0.1667, 0.3466], ["H", 0.8333, 0.5, 0.3466], ["H", 0.0, 0.8333, 0.3466], ["H", 0.0, 0.3333, 0.3466], ["Si", 0.0003, 0.5074, 0.0009], ["Si", 0.1729, 0.8356, 0.9999], ["Si", 0.003, 0.0055, 0.9986], ["Si", 0.1664, 0.3386, 0.9996], ["Si", 0.3336, 0.6631, 0.0007], ["Si", 0.3329, 0.1723, 0.0002], ["Si", 0.5048, 0.5034, 0.9978], ["Si", 0.6696, 0.8367, 0.9984], ["Si", 0.5034, 0.0002, 0.9994], ["Si", 0.6644, 0.3335, 0.9993], ["Si", 0.8361, 0.6713, 0.0007], ["Si", 0.8376, 0.1759, 0.9999], ["C", 0.1695, 0.6699, 0.0147], ["C", 0.3375, 0.0045, 0.013], ["C", 0.166, 0.1703, 0.0136], ["C", 0.3363, 0.499, 0.0137], ["C", 0.5015, 0.8341, 0.0134], ["C", 0.5006, 0.3357, 0.0137], ["C", 0.6689, 0.6708, 0.0134], ["C", 0.8364, 0.0053, 0.0127], ["C", 0.6673, 0.1683, 0.0134], ["C", 0.8304, 0.5012, 0.014], ["C", 0.0051, 0.8387, 0.0131], ["C", 0.002, 0.3397, 0.0143], ["Si", 0.1671, 0.6673, 0.0561], ["Si", 0.3343, 0.0008, 0.0555], ["Si", 0.1663, 0.1673, 0.0556], ["Si", 0.3341, 0.4994, 0.0555], ["Si", 0.5005, 0.8335, 0.0555], ["Si", 0.5002, 0.3341, 0.0555], ["Si", 0.6665, 0.6672, 0.0554], ["Si", 0.834, 0.0008, 0.0552], ["Si", 0.6666, 0.1668, 0.0556], ["Si", 0.8322, 0.4998, 0.0558], ["Si", 0.001, 0.8345, 0.0555], ["Si", 0.0005, 0.3343, 0.0559], ["C", 0.1667, 0.5, 0.0697], ["C", 0.3333, 0.8333, 0.0697], ["C", 0.1667, 1.0, 0.0697], ["C", 0.3333, 0.3333, 0.0697], ["C", 0.5, 0.6667, 0.0697], ["C", 0.5, 0.1667, 0.0697], ["C", 0.6667, 0.5, 0.0697], ["C", 0.8333, 0.8333, 0.0697], ["C", 0.6667, 1.0, 0.0697], ["C", 0.8333, 0.3333, 0.0697], ["C", 0.0, 0.6667, 0.0697], ["C", 0.0, 0.1667, 0.0697], ["Si", 0.1667, 0.5, 0.1117], ["Si", 0.3333, 0.8333, 0.1117], ["Si", 0.1667, 1.0, 0.1117], ["Si", 0.3333, 0.3333, 0.1117], ["Si", 0.5, 0.6667, 0.1117], ["Si", 0.5, 0.1667, 0.1117], ["Si", 0.6667, 0.5, 0.1117], ["Si", 0.8333, 0.8333, 0.1117], ["Si", 0.6667, 1.0, 0.1117], ["Si", 0.8333, 0.3333, 0.1117], ["Si", 0.0, 0.6667, 0.1117], ["Si", 0.0, 0.1667, 0.1117], ["C", 0.1667, 0.6667, 0.1256], ["C", 0.3333, 0.0, 0.1256], ["C", 0.1667, 0.1667, 0.1256], ["C", 0.3333, 0.5, 0.1256], ["C", 0.5, 0.8333, 0.1256], ["C", 0.5, 0.3333, 0.1256], ["C", 0.6667, 0.6667, 0.1256], ["C", 0.8333, 0.0, 0.1256], ["C", 0.6667, 0.1667, 0.1256], ["C", 0.8333, 0.5, 0.1256], ["C", 0.0, 0.8333, 0.1256], ["C", 0.0, 0.3333, 0.1256], ["Si", 0.1667, 0.6667, 0.1675], ["Si", 0.3333, 0.0, 0.1675], ["Si", 0.1667, 0.1667, 0.1675], ["Si", 0.3333, 0.5, 0.1675], ["Si", 0.5, 0.8333, 0.1675], ["Si", 0.5, 0.3333, 0.1675], ["Si", 0.6667, 0.6667, 0.1675], ["Si", 0.8333, 0.0, 0.1675], ["Si", 0.6667, 0.1667, 0.1675], ["Si", 0.8333, 0.5, 0.1675], ["Si", 0.0, 0.8333, 0.1675], ["Si", 0.0, 0.3333, 0.1675], ["C", 1.0, 0.5, 0.1813], ["C", 0.1667, 0.8333, 0.1813], ["C", 0.0, 0.0, 0.1813], ["C", 0.1667, 0.3333, 0.1813], ["C", 0.3333, 0.6667, 0.1813], ["C", 0.3333, 0.1667, 0.1813], ["C", 0.5, 0.5, 0.1813], ["C", 0.6667, 0.8333, 0.1813], ["C", 0.5, 1.0, 0.1813], ["C", 0.6667, 0.3333, 0.1813], ["C", 0.8333, 0.6667, 0.1813], ["C", 0.8333, 0.1667, 0.1813], ["Si", 1.0, 0.5, 0.2233], ["Si", 0.1667, 0.8333, 0.2233], ["Si", 0.0, 0.0, 0.2233], ["Si", 0.1667, 0.3333, 0.2233], ["Si", 0.3333, 0.6667, 0.2233], ["Si", 0.3333, 0.1667, 0.2233], ["Si", 0.5, 0.5, 0.2233], ["Si", 0.6667, 0.8333, 0.2233], ["Si", 0.5, 1.0, 0.2233], ["Si", 0.6667, 0.3333, 0.2233], ["Si", 0.8333, 0.6667, 0.2233], ["Si", 0.8333, 0.1667, 0.2233], ["C", 0.1667, 0.6667, 0.2373], ["C", 0.3333, 0.0, 0.2373], ["C", 0.1667, 0.1667, 0.2373], ["C", 0.3333, 0.5, 0.2373], ["C", 0.5, 0.8333, 0.2373], ["C", 0.5, 0.3333, 0.2373], ["C", 0.6667, 0.6667, 0.2373], ["C", 0.8333, 0.0, 0.2373], ["C", 0.6667, 0.1667, 0.2373], ["C", 0.8333, 0.5, 0.2373], ["C", 0.0, 0.8333, 0.2373], ["C", 0.0, 0.3333, 0.2373], ["H", 0.1667, 0.6667, 0.261], ["H", 0.3333, 0.0, 0.261], ["H", 0.1667, 0.1667, 0.261], ["H", 0.3333, 0.5, 0.261], ["H", 0.5, 0.8333, 0.261], ["H", 0.5, 0.3333, 0.261], ["H", 0.6667, 0.6667, 0.261], ["H", 0.8333, 0.0, 0.261], ["H", 0.6667, 0.1667, 0.261], ["H", 0.8333, 0.5, 0.261], ["H", 0.0, 0.8333, 0.261], ["H", 0.0, 0.3333, 0.261], ["O", 0.4116, 0.2172, 0.7078], ["Y", 0.2718, 0.2209, 0.8062], ["Y", 0.1768, 0.2038, 0.9309], ["O", 0.3243, 0.177, 0.9636], ["Ho", 0.8621, 0.9891, 0.6722], ["Ho", 0.7136, 0.4511, 0.8011], ["O", 0.6763, 0.8498, 0.9624], ["Ho", 0.478, 0.4009, 0.7418], ["O", 0.185, 0.8364, 0.9631], ["O", 0.5265, 0.3391, 0.9034], ["O", 0.2315, 0.981, 0.8032], ["Ho", 0.3381, 0.8379, 0.6717], ["O", 0.5066, 0.9966, 0.9618], ["O", 0.5903, 0.0803, 0.9012], ["O", 0.8581, 0.6996, 0.9013], ["O", 0.0213, 0.005, 0.6439], ["O", 0.4512, 0.2118, 0.8447], ["O", 0.2259, 0.0185, 0.909], ["O", 0.8282, 0.676, 0.6435], ["O", 0.6906, 0.3548, 0.6428], ["Y", 0.2444, 0.006, 0.7378], ["O", 0.5233, 0.5054, 0.9621], ["O", 0.0355, 0.1883, 0.6985], ["Y", 0.5868, 0.9293, 0.8632], ["O", 0.721, 0.5105, 0.7474], ["O", 0.01, 0.8826, 0.7549], ["O", 0.3523, 0.6753, 0.645], ["Y", 0.0102, 0.3968, 0.9323], ["O", 0.0941, 0.4177, 0.7512], ["Ho", 0.338, 0.7889, 0.9343], ["O", 0.4631, 0.7965, 0.7057], ["O", 0.7591, 0.4959, 0.8479], ["Ho", 0.0066, 0.209, 0.8629], ["O", 0.766, 0.6977, 0.8026], ["O", 0.8472, 0.6801, 0.9643], ["O", 0.0025, 0.5198, 0.6432], ["O", 0.0315, 0.2139, 0.8008], ["O", 0.3734, 0.4773, 0.7064], ["Ho", 0.2434, 0.992, 0.8595], ["Y", 0.0367, 0.1888, 0.7482], ["Y", 0.5576, 0.208, 0.6733], ["O", 0.1561, 0.6312, 0.905], ["O", 0.1866, 0.8596, 0.7012], ["Y", 0.4101, 0.3764, 0.8667], ["O", 0.5794, 0.8808, 0.8109], ["O", 0.0123, 0.0103, 0.9612], ["O", 0.1529, 0.3367, 0.963], ["O", 0.5416, 0.6273, 0.8553], ["O", 0.8414, 0.1944, 0.9634], ["O", 0.5238, 0.6325, 0.7551], ["Ho", 0.9871, 0.6943, 0.6741], ["O", 0.1642, 0.8206, 0.6424], ["O", 0.3546, 0.1771, 0.645], ["Y", 0.6922, 0.5144, 0.9341], ["O", 0.3528, 0.853, 0.8495], ["Y", 0.7708, 0.7676, 0.7474], ["Ho", 0.7297, 0.0228, 0.9333], ["O", 0.0234, 0.7962, 0.8477], ["Y", 0.7904, 0.0783, 0.8045], ["Ho", 0.6373, 0.0556, 0.7384], ["O", 0.799, 0.9998, 0.7548], ["Ho", 0.02, 0.8393, 0.9358], ["Y", 0.2731, 0.2846, 0.6751], ["Ho", 0.7861, 0.7422, 0.857], ["Y", 0.2979, 0.5978, 0.873], ["O", 0.2474, 0.2111, 0.7565], ["Ho", 0.3258, 0.6193, 0.7373], ["O", 0.3263, 0.6473, 0.9651], ["O", 0.4779, 0.4826, 0.6455], ["Ho", 0.9694, 0.3492, 0.6738], ["O", 0.2998, 0.4455, 0.8254], ["O", 0.2399, 0.3854, 0.8941], ["O", 0.9563, 0.1636, 0.9098], ["O", 0.7387, 0.2269, 0.7055], ["O", 0.7547, 0.1727, 0.844], ["O", 0.0678, 0.4654, 0.8508], ["O", 0.9912, 0.5285, 0.7024], ["Y", 0.8801, 0.4329, 0.7427], ["O", 0.4928, 0.4003, 0.7918], ["Y", 0.3808, 0.8846, 0.8005], ["Y", 0.5407, 0.6668, 0.6757], ["O", 0.9965, 0.5199, 0.9654], ["Ho", 0.1111, 0.4607, 0.8027], ["Y", 0.4709, 0.1525, 0.9342], ["Y", 0.0089, 0.7853, 0.7984], ["O", 0.306, 0.6624, 0.7862], ["O", 0.8361, 0.1605, 0.6449], ["O", 0.1807, 0.1623, 0.853], ["O", 0.42, 0.9747, 0.7548], ["O", 0.8422, 0.4088, 0.9037], ["O", 0.6705, 0.8432, 0.644], ["Ho", 0.5012, 0.6266, 0.8051], ["O", 0.9598, 0.5586, 0.7885], ["O", 0.8205, 0.9636, 0.8527], ["O", 0.7449, 0.23, 0.7731], ["O", 0.1525, 0.3437, 0.6446], ["Ho", 0.665, 0.2778, 0.8716], ["O", 0.5021, 0.0148, 0.6451], ["Ho", 0.9741, 0.5885, 0.8739], ["O", 0.651, 0.3243, 0.9624], ["O", 0.7612, 0.787, 0.6998], ["O", 0.4772, 0.7793, 0.8994]]}, "structure_after_r2scan": {"lattice_angstrom": [[9.228, 5.328, 0.0], [-9.228, 5.328, 0.0], [0.0, 0.0, 45.098]], "sites_fractional": [["Si", 0.0003, 0.5023, 0.607], ["Si", 0.1645, 0.8292, 0.6068], ["Si", 0.0077, 0.0012, 0.6081], ["Si", 0.163, 0.3349, 0.6083], ["Si", 0.3344, 0.6649, 0.6082], ["Si", 0.3376, 0.167, 0.6082], ["Si", 0.4957, 0.4932, 0.6088], ["Si", 0.6641, 0.8308, 0.6074], ["Si", 0.4999, 0.0012, 0.6081], ["Si", 0.6734, 0.3388, 0.6077], ["Si", 0.8313, 0.6692, 0.6082], ["Si", 0.8307, 0.1609, 0.6081], ["C", 0.1689, 0.6651, 0.5934], ["C", 0.3325, 0.9986, 0.5942], ["C", 0.1707, 0.1704, 0.5947], ["C", 0.3318, 0.4983, 0.5944], ["C", 0.4995, 0.8343, 0.5943], ["C", 0.5029, 0.3326, 0.594], ["C", 0.6621, 0.6633, 0.5944], ["C", 0.8353, 0.9972, 0.5945], ["C", 0.6671, 0.1664, 0.5945], ["C", 0.8357, 0.5045, 0.5935], ["C", 0.0005, 0.8334, 0.5936], ["C", 0.996, 0.3314, 0.5943], ["Si", 0.1672, 0.6661, 0.5517], ["Si", 0.3332, 0.9998, 0.552], ["Si", 0.1677, 0.1676, 0.5522], ["Si", 0.3329, 0.4996, 0.5522], ["Si", 0.4996, 0.8335, 0.552], ["Si", 0.5006, 0.3334, 0.5521], ["Si", 0.6655, 0.6655, 0.5522], ["Si", 0.8338, 0.9993, 0.5522], ["Si", 0.6666, 0.1665, 0.5521], ["Si", 0.8336, 0.501, 0.5518], ["Si", 0.9998, 0.8332, 0.5519], ["Si", 0.999, 0.3328, 0.552], ["C", 0.1667, 0.5, 0.538], ["C", 0.3333, 0.8333, 0.538], ["C", 0.1667, 1.0, 0.538], ["C", 0.3333, 0.3333, 0.538], ["C", 0.5, 0.6667, 0.538], ["C", 0.5, 0.1667, 0.538], ["C", 0.6667, 0.5, 0.538], ["C", 0.8333, 0.8333, 0.538], ["C", 0.6667, 1.0, 0.538], ["C", 0.8333, 0.3333, 0.538], ["C", 0.0, 0.6667, 0.538], ["C", 0.0, 0.1667, 0.538], ["Si", 0.1667, 0.5, 0.496], ["Si", 0.3333, 0.8333, 0.496], ["Si", 0.1667, 1.0, 0.496], ["Si", 0.3333, 0.3333, 0.496], ["Si", 0.5, 0.6667, 0.496], ["Si", 0.5, 0.1667, 0.496], ["Si", 0.6667, 0.5, 0.496], ["Si", 0.8333, 0.8333, 0.496], ["Si", 0.6667, 1.0, 0.496], ["Si", 0.8333, 0.3333, 0.496], ["Si", 0.0, 0.6667, 0.496], ["Si", 0.0, 0.1667, 0.496], ["C", 0.1667, 0.6667, 0.482], ["C", 0.3333, 0.0, 0.482], ["C", 0.1667, 0.1667, 0.482], ["C", 0.3333, 0.5, 0.482], ["C", 0.5, 0.8333, 0.482], ["C", 0.5, 0.3333, 0.482], ["C", 0.6667, 0.6667, 0.482], ["C", 0.8333, 0.0, 0.482], ["C", 0.6667, 0.1667, 0.482], ["C", 0.8333, 0.5, 0.482], ["C", 0.0, 0.8333, 0.482], ["C", 0.0, 0.3333, 0.482], ["Si", 0.1667, 0.6667, 0.4402], ["Si", 0.3333, 0.0, 0.4402], ["Si", 0.1667, 0.1667, 0.4402], ["Si", 0.3333, 0.5, 0.4402], ["Si", 0.5, 0.8333, 0.4402], ["Si", 0.5, 0.3333, 0.4402], ["Si", 0.6667, 0.6667, 0.4402], ["Si", 0.8333, 0.0, 0.4402], ["Si", 0.6667, 0.1667, 0.4402], ["Si", 0.8333, 0.5, 0.4402], ["Si", 0.0, 0.8333, 0.4402], ["Si", 0.0, 0.3333, 0.4402], ["C", 1.0, 0.5, 0.4263], ["C", 0.1667, 0.8333, 0.4263], ["C", 0.0, 0.0, 0.4263], ["C", 0.1667, 0.3333, 0.4263], ["C", 0.3333, 0.6667, 0.4263], ["C", 0.3333, 0.1667, 0.4263], ["C", 0.5, 0.5, 0.4263], ["C", 0.6667, 0.8333, 0.4263], ["C", 0.5, 1.0, 0.4263], ["C", 0.6667, 0.3333, 0.4263], ["C", 0.8333, 0.6667, 0.4263], ["C", 0.8333, 0.1667, 0.4263], ["Si", 1.0, 0.5, 0.3843], ["Si", 0.1667, 0.8333, 0.3843], ["Si", 0.0, 0.0, 0.3843], ["Si", 0.1667, 0.3333, 0.3843], ["Si", 0.3333, 0.6667, 0.3843], ["Si", 0.3333, 0.1667, 0.3843], ["Si", 0.5, 0.5, 0.3843], ["Si", 0.6667, 0.8333, 0.3843], ["Si", 0.5, 1.0, 0.3843], ["Si", 0.6667, 0.3333, 0.3843], ["Si", 0.8333, 0.6667, 0.3843], ["Si", 0.8333, 0.1667, 0.3843], ["C", 0.1667, 0.6667, 0.3704], ["C", 0.3333, 0.0, 0.3704], ["C", 0.1667, 0.1667, 0.3704], ["C", 0.3333, 0.5, 0.3704], ["C", 0.5, 0.8333, 0.3704], ["C", 0.5, 0.3333, 0.3704], ["C", 0.6667, 0.6667, 0.3704], ["C", 0.8333, 0.0, 0.3704], ["C", 0.6667, 0.1667, 0.3704], ["C", 0.8333, 0.5, 0.3704], ["C", 0.0, 0.8333, 0.3704], ["C", 0.0, 0.3333, 0.3704], ["H", 0.1667, 0.6667, 0.3466], ["H", 0.3333, 0.0, 0.3466], ["H", 0.1667, 0.1667, 0.3466], ["H", 0.3333, 0.5, 0.3466], ["H", 0.5, 0.8333, 0.3466], ["H", 0.5, 0.3333, 0.3466], ["H", 0.6667, 0.6667, 0.3466], ["H", 0.8333, 0.0, 0.3466], ["H", 0.6667, 0.1667, 0.3466], ["H", 0.8333, 0.5, 0.3466], ["H", 0.0, 0.8333, 0.3466], ["H", 0.0, 0.3333, 0.3466], ["Si", 0.9974, 0.5022, 0.0007], ["Si", 0.1688, 0.8304, 0.9997], ["Si", 0.9991, 0.9985, 0.9988], ["Si", 0.1627, 0.3333, 0.9995], ["Si", 0.3309, 0.66, 0.0006], ["Si", 0.3294, 0.1677, 0.0003], ["Si", 0.5003, 0.4989, 0.9984], ["Si", 0.6665, 0.8318, 0.9987], ["Si", 0.4992, 0.9942, 0.9995], ["Si", 0.6603, 0.3279, 0.9994], ["Si", 0.8313, 0.6646, 0.0007], ["Si", 0.8335, 0.1702, 0.0003], ["C", 0.1665, 0.6658, 0.0145], ["C", 0.3338, 0.0001, 0.0128], ["C", 0.1627, 0.1656, 0.0134], ["C", 0.3324, 0.4954, 0.0136], ["C", 0.4989, 0.8297, 0.0135], ["C", 0.4973, 0.3316, 0.0138], ["C", 0.6658, 0.6665, 0.0135], ["C", 0.8337, 0.0008, 0.0128], ["C", 0.6638, 0.1634, 0.0134], ["C", 0.8277, 0.4962, 0.0139], ["C", 0.001, 0.8326, 0.013], ["C", 0.9989, 0.3351, 0.0141], ["Si", 0.1666, 0.6665, 0.0559], ["Si", 0.3337, 0.9999, 0.0554], ["Si", 0.1657, 0.1665, 0.0556], ["Si", 0.3332, 0.4987, 0.0555], ["Si", 0.5, 0.8327, 0.0555], ["Si", 0.4996, 0.3333, 0.0555], ["Si", 0.666, 0.6665, 0.0554], ["Si", 0.8336, 0.0001, 0.0552], ["Si", 0.6658, 0.1659, 0.0556], ["Si", 0.8316, 0.4988, 0.0557], ["Si", 0.0003, 0.8333, 0.0555], ["Si", 0.0, 0.3337, 0.0558], ["C", 0.1667, 0.5, 0.0697], ["C", 0.3333, 0.8333, 0.0697], ["C", 0.1667, 1.0, 0.0697], ["C", 0.3333, 0.3333, 0.0697], ["C", 0.5, 0.6667, 0.0697], ["C", 0.5, 0.1667, 0.0697], ["C", 0.6667, 0.5, 0.0697], ["C", 0.8333, 0.8333, 0.0697], ["C", 0.6667, 1.0, 0.0697], ["C", 0.8333, 0.3333, 0.0697], ["C", 0.0, 0.6667, 0.0697], ["C", 0.0, 0.1667, 0.0697], ["Si", 0.1667, 0.5, 0.1117], ["Si", 0.3333, 0.8333, 0.1117], ["Si", 0.1667, 1.0, 0.1117], ["Si", 0.3333, 0.3333, 0.1117], ["Si", 0.5, 0.6667, 0.1117], ["Si", 0.5, 0.1667, 0.1117], ["Si", 0.6667, 0.5, 0.1117], ["Si", 0.8333, 0.8333, 0.1117], ["Si", 0.6667, 1.0, 0.1117], ["Si", 0.8333, 0.3333, 0.1117], ["Si", 0.0, 0.6667, 0.1117], ["Si", 0.0, 0.1667, 0.1117], ["C", 0.1667, 0.6667, 0.1256], ["C", 0.3333, 0.0, 0.1256], ["C", 0.1667, 0.1667, 0.1256], ["C", 0.3333, 0.5, 0.1256], ["C", 0.5, 0.8333, 0.1256], ["C", 0.5, 0.3333, 0.1256], ["C", 0.6667, 0.6667, 0.1256], ["C", 0.8333, 0.0, 0.1256], ["C", 0.6667, 0.1667, 0.1256], ["C", 0.8333, 0.5, 0.1256], ["C", 0.0, 0.8333, 0.1256], ["C", 0.0, 0.3333, 0.1256], ["Si", 0.1667, 0.6667, 0.1675], ["Si", 0.3333, 0.0, 0.1675], ["Si", 0.1667, 0.1667, 0.1675], ["Si", 0.3333, 0.5, 0.1675], ["Si", 0.5, 0.8333, 0.1675], ["Si", 0.5, 0.3333, 0.1675], ["Si", 0.6667, 0.6667, 0.1675], ["Si", 0.8333, 0.0, 0.1675], ["Si", 0.6667, 0.1667, 0.1675], ["Si", 0.8333, 0.5, 0.1675], ["Si", 0.0, 0.8333, 0.1675], ["Si", 0.0, 0.3333, 0.1675], ["C", 1.0, 0.5, 0.1813], ["C", 0.1667, 0.8333, 0.1813], ["C", 0.0, 0.0, 0.1813], ["C", 0.1667, 0.3333, 0.1813], ["C", 0.3333, 0.6667, 0.1813], ["C", 0.3333, 0.1667, 0.1813], ["C", 0.5, 0.5, 0.1813], ["C", 0.6667, 0.8333, 0.1813], ["C", 0.5, 1.0, 0.1813], ["C", 0.6667, 0.3333, 0.1813], ["C", 0.8333, 0.6667, 0.1813], ["C", 0.8333, 0.1667, 0.1813], ["Si", 1.0, 0.5, 0.2233], ["Si", 0.1667, 0.8333, 0.2233], ["Si", 0.0, 0.0, 0.2233], ["Si", 0.1667, 0.3333, 0.2233], ["Si", 0.3333, 0.6667, 0.2233], ["Si", 0.3333, 0.1667, 0.2233], ["Si", 0.5, 0.5, 0.2233], ["Si", 0.6667, 0.8333, 0.2233], ["Si", 0.5, 1.0, 0.2233], ["Si", 0.6667, 0.3333, 0.2233], ["Si", 0.8333, 0.6667, 0.2233], ["Si", 0.8333, 0.1667, 0.2233], ["C", 0.1667, 0.6667, 0.2373], ["C", 0.3333, 0.0, 0.2373], ["C", 0.1667, 0.1667, 0.2373], ["C", 0.3333, 0.5, 0.2373], ["C", 0.5, 0.8333, 0.2373], ["C", 0.5, 0.3333, 0.2373], ["C", 0.6667, 0.6667, 0.2373], ["C", 0.8333, 0.0, 0.2373], ["C", 0.6667, 0.1667, 0.2373], ["C", 0.8333, 0.5, 0.2373], ["C", 0.0, 0.8333, 0.2373], ["C", 0.0, 0.3333, 0.2373], ["H", 0.1667, 0.6667, 0.261], ["H", 0.3333, 0.0, 0.261], ["H", 0.1667, 0.1667, 0.261], ["H", 0.3333, 0.5, 0.261], ["H", 0.5, 0.8333, 0.261], ["H", 0.5, 0.3333, 0.261], ["H", 0.6667, 0.6667, 0.261], ["H", 0.8333, 0.0, 0.261], ["H", 0.6667, 0.1667, 0.261], ["H", 0.8333, 0.5, 0.261], ["H", 0.0, 0.8333, 0.261], ["H", 0.0, 0.3333, 0.261], ["O", 0.3872, 0.1859, 0.7082], ["Y", 0.2382, 0.1875, 0.8059], ["Y", 0.1631, 0.1858, 0.9316], ["O", 0.3182, 0.1695, 0.9636], ["Ho", 0.848, 0.9662, 0.6707], ["Ho", 0.6891, 0.4274, 0.8004], ["O", 0.6743, 0.8431, 0.9626], ["Ho", 0.4483, 0.3687, 0.7421], ["O", 0.1775, 0.8279, 0.9627], ["O", 0.5124, 0.3185, 0.9032], ["O", 0.2061, 0.9482, 0.8035], ["Ho", 0.3314, 0.8293, 0.6715], ["O", 0.5003, 0.9852, 0.9618], ["O", 0.568, 0.0508, 0.9014], ["O", 0.8418, 0.6742, 0.901], ["O", 0.025, 0.0099, 0.6446], ["O", 0.4271, 0.1725, 0.8467], ["O", 0.2109, 0.9958, 0.9087], ["O", 0.8318, 0.6807, 0.6442], ["O", 0.6905, 0.3484, 0.6438], ["Y", 0.2228, 0.9748, 0.7381], ["O", 0.5141, 0.4984, 0.9626], ["O", 0.0131, 0.1631, 0.6981], ["Y", 0.5643, 0.8985, 0.864], ["O", 0.6888, 0.4722, 0.7476], ["O", 0.9842, 0.8515, 0.755], ["O", 0.3456, 0.6695, 0.6452], ["Y", 0.9935, 0.3771, 0.9327], ["O", 0.0682, 0.3845, 0.7514], ["Ho", 0.3216, 0.7728, 0.9331], ["O", 0.4415, 0.7736, 0.7071], ["O", 0.7356, 0.4622, 0.8476], ["Ho", 0.9741, 0.169, 0.8634], ["O", 0.7404, 0.6622, 0.8026], ["O", 0.837, 0.6659, 0.9641], ["O", 0.0017, 0.5083, 0.6436], ["O", 0.0036, 0.18, 0.8003], ["O", 0.3484, 0.4486, 0.7064], ["Ho", 0.2194, 0.9612, 0.8594], ["Y", 0.0085, 0.1555, 0.7477], ["Y", 0.548, 0.1993, 0.6731], ["O", 0.1359, 0.6064, 0.9048], ["O", 0.1689, 0.825, 0.7023], ["Y", 0.3885, 0.3427, 0.8663], ["O", 0.5556, 0.8463, 0.812], ["O", 0.0069, 0.9957, 0.9613], ["O", 0.1453, 0.3257, 0.9628], ["O", 0.519, 0.5867, 0.8544], ["O", 0.8335, 0.1841, 0.9637], ["O", 0.4954, 0.5983, 0.7555], ["Ho", 0.9811, 0.6673, 0.6728], ["O", 0.1595, 0.8126, 0.643], ["O", 0.3514, 0.1707, 0.6448], ["Y", 0.6737, 0.5003, 0.9344], ["O", 0.3277, 0.8215, 0.8496], ["Y", 0.7451, 0.7373, 0.7468], ["Ho", 0.7171, 0.0126, 0.9344], ["O", 0.9977, 0.762, 0.8471], ["Y", 0.762, 0.0493, 0.8033], ["Ho", 0.6096, 0.0157, 0.7371], ["O", 0.7706, 0.964, 0.7553], ["Ho", 0.0071, 0.8213, 0.9359], ["Y", 0.2451, 0.25, 0.6748], ["Ho", 0.7633, 0.7077, 0.8572], ["Y", 0.2722, 0.5659, 0.8728], ["O", 0.22, 0.1791, 0.7562], ["Ho", 0.3018, 0.5889, 0.7369], ["O", 0.3255, 0.6468, 0.9649], ["O", 0.4773, 0.4767, 0.6452], ["Ho", 0.9604, 0.3292, 0.6729], ["O", 0.2718, 0.4132, 0.824], ["O", 0.2213, 0.3562, 0.8934], ["O", 0.9378, 0.14, 0.9103], ["O", 0.7131, 0.1935, 0.7063], ["O", 0.737, 0.1403, 0.845], ["O", 0.0437, 0.4363, 0.8503], ["O", 0.9625, 0.4943, 0.7024], ["Y", 0.8488, 0.3932, 0.7421], ["O", 0.464, 0.3669, 0.7922], ["Y", 0.3576, 0.8525, 0.8009], ["Y", 0.521, 0.6496, 0.6753], ["O", 0.9935, 0.5107, 0.965], ["Ho", 0.0849, 0.4275, 0.8023], ["Y", 0.4593, 0.1369, 0.9347], ["Y", 0.9846, 0.7514, 0.798], ["O", 0.2794, 0.6303, 0.786], ["O", 0.8275, 0.1461, 0.6449], ["O", 0.1512, 0.1266, 0.8522], ["O", 0.3979, 0.9453, 0.7555], ["O", 0.8228, 0.3774, 0.9029], ["O", 0.6583, 0.8294, 0.644], ["Ho", 0.4739, 0.5926, 0.8052], ["O", 0.9305, 0.5227, 0.7882], ["O", 0.7945, 0.9263, 0.8566], ["O", 0.7183, 0.1894, 0.7724], ["O", 0.1476, 0.3364, 0.645], ["Ho", 0.6449, 0.2479, 0.8714], ["O", 0.4952, 0.0069, 0.6456], ["Ho", 0.9515, 0.5579, 0.8737], ["O", 0.6423, 0.3146, 0.9625], ["O", 0.736, 0.7709, 0.7003], ["O", 0.4505, 0.7441, 0.8986]]}, "definitions": "The barrier for holes is the channel's valence edge less the insulator's, and that for electrons is the insulator's conduction edge less the channel's. By our own rule, the glass's valence edge passes over one filled level for every 20 anions, which in oxides usually puts it 0.2 to 0.7 eV under the highest, and with nitrogen can put it further. Its conduction edge passes over up to as many empty levels that are spread over fewer than ten atoms.", "notes_on_the_results": {"caveats": ["Half or more of this design's stacks partly crystallised, so its mean barriers aren't those of a wholly amorphous insulator."]}, "run_times": ["r²SCAN and HSE06 on the channel's crystal in our DFT code (8 atoms): 8 s on 16 vCPUs (Intel Xeon).", "melt, quench and vibrations of the glass with PET-MAD, 6 runs (100 atoms): 1,617 to 1,989 s each on 4 vCPUs (Intel Xeon).", "r²SCAN relaxation of the glass in our DFT code, 6 runs (100 atoms): 175 to 1,210 s each on 16 vCPUs (Intel Xeon).", "levels of the glass in our DFT code, once with HSE06 and twice with dielectric-dependent PBE0, 6 runs (100 atoms): 200 to 549 s each on 16 vCPUs (AMD EPYC, Intel Xeon).", "melt and quench of the insulator on the channel with PET-MAD, 10 runs (270 atoms): 1,146 to 2,612 s each on 16 vCPUs (AMD EPYC).", "r²SCAN relaxation of the stack in our DFT code, 10 runs (366 atoms): 250 to 717 s each on 16 vCPUs (Intel Xeon)."]}